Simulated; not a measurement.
{"formula": "CaAuSi", "space_group": "P6_3/mmc", "property": "magnetic ground state among collinear orders", "method": {"name": "r²SCAN", "program": "dft", "known_error": "On metals with no moment on V to Ni or in an f shell in our tests, it told rightly whether a magnet has a net moment or is an antiferromagnet in 4 of 7, gave moments to 7 of 18 that have no magnetic order, and made weak magnets' moments several times too large. Its competing phases and elements may have used any of our builds. Put on one zero, their energies agreed within 0.13 meV per atom in nine of ten, but about one magnetic run in fifty ended in another state."}, "notes": ["The moments are spins alone, and a site's is that within a sphere whose radius is about 0.4 of its atom's shortest bond.", "The values with spin–orbit coupling rest on a further run, with no atom moved and the spins started along c. All the others leave it out."], "caution": "Some of these results are doubtful; see the notes after them.", "structure": {"cell": {"a": 4.235, "c": 8.466}, "sites": [["Ca", "2a", 0, 0, 0], ["Au", "2c", "1/3", "2/3", 0.25], ["Si", "2d", "1/3", "2/3", 0.75]], "relaxed_in": "r²SCAN", "starting_structure": "a calculated one from the Alexandria database"}, "values": {"magnetic_order": "ferromagnetic", "kind_of_order_is_decided_in_this_method": true, "net_moment_μB_per_formula_unit": 0.3, "magnetisation_T": 0.054, "site_moments_μB": {"Ca": 0.03, "Au": 0.05, "Si": 0.09}, "spin_polarisation_at_fermi_level_percent": -13, "with_spin_orbit": {"net_spin_moment_μB_per_formula_unit": 0.33}, "without_it_on_the_same_k_points": {"net_spin_moment_μB_per_formula_unit": 0.41}, "list_of_orders": [{"order": "parallel spins", "energy_meV_per_magnetic_atom": 0}, {"order": "no moments", "energy_meV_per_magnetic_atom": 2.6}]}, "ground_state": {"method": "r²SCAN", "program": "dft", "energy_above_hull_meV_per_atom": 39}, "notes_on_the_results": {"notes": ["By their coarse meshes of k-points, the list's energies can be several meV off.", "The polarisation is averaged over about 0.1 eV, and is negative since it favours the minority spin.", "The crystal lies 39 meV per atom above another structure of this formula, one from OQMD in space group Imm2.", "DFT often gives a metal weak moments that the real one lacks, so this one's may not be real.", "This is the lowest state found from six collinear starts. The list's distances and energies, per Au, are from rougher runs with fewer k-points, on the structure relaxed from parallel spins. With the two compared states relaxed and with the full k-points, the best other state lies 6.1 meV per Au higher. Most of the moment lies outside the spheres of the atoms that count as magnetic, so these energies aren't couplings between those atoms' spins.", "Its states at the Fermi level have no value with spin–orbit coupling, since the ground state and the further runs with it and without it don't all have the same net moment, which may or may not be the coupling's doing."]}}